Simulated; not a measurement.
{"formula": "Ti2CS", "space_group": "P6_3/mmc", "property": "the elastic constants, and the bulk, shear and Young's moduli", "method": {"name": "small strains, starting from the crystal as relaxed in MS2", "program": "VASP 6.6.1", "run_in": "MS2", "as_run": ["VASP strained the relaxed crystal, in MS2."], "in_general": "The cell is strained slightly along each independent direction, its atoms are relaxed, and the elastic constants are read from the stresses, in the ground state's own method and magnetic order. The moduli are Hill's means for a dense polycrystal at 0 K. They say how a perfect crystal gives at first, and nothing of when it yields or breaks. Our DFT code, VASP or ABINIT gives the forces and stresses, and our own scripts fit the constants to them. Outside our DFT code they also relax the atoms, and they correct VASP's stress for its cutoff."}, "notes": ["VASP strained the relaxed crystal, in MS2."], "values": {"bulk_modulus_in_GPa": 192, "shear_modulus_in_GPa": 144, "Young's_modulus_in_GPa": 346}, "structure": {"cell": {"a": 3.194, "c": 11.212}, "sites": [["Ti", "4f", "1/3", "2/3", 0.5988], ["C", "2a", 0, 0, 0], ["S", "2c", "1/3", "2/3", 0.25]], "relaxed_in": "MS2", "starting_structure": "a measured one from the Crystallography Open Database"}, "notes_on_the_results": {"notes": ["Elastic constants in GPa (atoms relaxed under strains of about 2%, x along a and y in the plane of a and b): C₁₁ = 356, C₁₂ = 102, C₁₃ = 109, C₃₃ = 381, C₄₄ = 172.", "A polycrystal, by Hill's mean: bulk modulus 192 GPa, shear modulus 144 GPa, Young's modulus 346 GPa, Poisson's ratio 0.20."]}, "run_times": {"this_calculation": ["The learned potential PET-OMat, finite-difference Hessian to precondition DFT's relaxation, 4 runs (8 atoms): 10 to 11 s each on 4 vCPUs (AMD EPYC), summing to 43 s.", "VASP, MS2 relaxation in a fixed cell for the elastic constants, 2 runs (8 atoms, 2,646 k-points, 3 steps): 6.5 to 8.8 min each on 16 vCPUs (AMD EPYC).", "VASP, MS2 relaxation in a fixed cell for the elastic constants, 2 runs (8 atoms, 2,646 k-points, 3 steps): 19 to 44 min each on 32 vCPUs (AMD EPYC).", "Together these used 38 vCPU-hours."]}}